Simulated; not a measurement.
{"formula": "NH4BPO4F", "space_group": "P2_13", "property": "spin–orbit splittings at the band edges", "method": {"name": "r²SCAN with spin–orbit coupling", "program": "dft", "known_error": "In our tests on 11 semiconductors with no atom heavier than tellurium, r²SCAN's split-off energies were typically 5% under the measured ones (in Carrier and Wei, arXiv:cond-mat/0403409), while its gaps are usually too narrow, and its spin splittings have had only one test against measurement (Sakano et al., arXiv:1205.3005)."}, "notes": ["The bands, and so the gap, were made self-consistent with spin–orbit coupling, with no atom moved.", "Coordinates of k are in the reciprocal axes of the conventional cell.", "The remaining notes are on the crystal's structure and ground state.", "The gap in r²SCAN is typically 20 to 30% too narrow, by our tests."], "structure": {"cell": {"a": 7.619}, "sites": [["N", "4a", 0.1187, 0.1187, 0.1187], ["H", "4a", 0.1959, 0.1959, 0.1959], ["H", "12b", -0.0104, 0.151, 0.1424], ["B", "4a", 0.3828, 0.3828, 0.3828], ["P", "4a", 0.8524, 0.8524, 0.8524], ["O", "4a", 0.7391, 0.7391, 0.7391], ["O", "12b", 0.0475, 0.7949, 0.8643], ["F", "4a", 0.4888, 0.4888, 0.4888]], "relaxed_in": "r²SCAN", "starting_structure": "a measured one from the Crystallography Open Database"}, "values": {"r²SCAN_gap_without_the_coupling_eV": 6.62, "r²SCAN_gap_with_the_coupling_eV": 6.61, "valence_top_at": "near k = (0.42, 0, 0)", "conduction_bottom_at": "Γ", "valence_spin_splitting_meV": 5, "valence_spin_splitting_coefficient_α_eV_Å": "under 0.05", "conduction_spin_splitting_meV": 0, "conduction_spin_splitting_coefficient_α_eV_Å": "under 0.05"}, "ground_state": {"method": "r²SCAN", "program": "dft", "energy_above_hull_meV_per_atom": 0, "magnetic_order": "none"}, "notes_on_the_results": {"notes": ["Without the coupling, neither edge is a threefold level that lies clear of the other bands, so no split-off energy is given.", "Spins at the valence edge: the band's two branches lie 5.0 meV apart. The edge lies 0.069 Å⁻¹ from X, where time reversal makes them meet, and 1.7 meV higher than the band there. Near X they have no splitting that is linear in k, or one with a coefficient under 0.05 eV Å. The fit gives about 0.046, which is too small to be resolved here.", "Spins at the conduction edge: the band's two branches lie within 1 meV of each other. Near Γ they have no splitting that is linear in k, or one with a coefficient under 0.05 eV Å."]}, "run_times": {"this_property": ["r²SCAN+SOC single point with band energies (48 atoms, 3×3×3 k-mesh, with a search for the band edges over many further k-points): 83 s on 16 vCPUs (AMD EPYC)."]}}